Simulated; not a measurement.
{"material": "amorphous Si₅₀La₃₀Ta₂₀ oxide", "family": "silicate, aluminate and oxynitride glasses", "design": {"Al": 0, "Mg": 0, "Sr": 0, "La": 30, "Y": 0, "Sc": 0, "Ta": 20, "Ti": 0, "nitrogen": 0}, "nominal_atomic_percent": {"Si": 16.95, "La": 10.17, "Ta": 6.78, "O": 66.1}, "method": "A learned potential (a NEP fitted to r²SCAN) cooled 16 melts of about 401 atoms from 3680 K at 7 K/ps in LAMMPS. Anions were kept from pairing in the melts, and any percentage of N in the name is of the anions. The densities and neighbours are the potential's, at 300 K, over the 16 that stayed amorphous. The mean coordination counts the anions around a cation, which lie within 3.2 Å of La, 2.1 Å of Si and 2.6 Å of Ta. The neighbours are counted in the same way. The rest are means over small cells, which the potential quenched faster. r²SCAN in the DFT code relaxed the atoms without spin, in a cell whose volume the potential had set, and HSE06 was run on the result. A gap lies between a cell's highest filled and lowest empty levels at Γ, so tail and defect states count. The formation energy is from the elements' crystals and O₂ and N₂ molecules, with no correction. The quench is many orders of magnitude faster than any real melt's, and the glass has no hydrogen or pores, so a deposited film may be denser or lighter. This composition may crystallise or unmix when it is really melted.", "check_against_measurements": {"summary": "This method's density was compared with 56 measurements on bulk silicate, aluminate and oxynitride glasses, of which 23 were new after the potential's last refit. It was 4% low on average and 11% low at worst, in the only glass with Ta, and a change between two glasses was off by 3.7% (root mean square). Only one glass had Ti, and every one with nitrogen also had Mg, Sr, Sc, Y or La. The number density is the same quantity over the known mean mass, so it has the same errors. No deposited film was compared, and nor was any gap, formation energy or coordination number.", "properties": {"density": {"bar": "met", "least_change_taken_as_resolved": "8%"}, "number density": {"bar": "met", "least_change_taken_as_resolved": "8%"}}}, "density_g_per_cm3": {"mean": 4.675, "standard_error": 0.016}, "atoms_per_nm3": {"mean": 67.471, "standard_error": 0.237}, "mean_coordination": {"mean": 5.296, "standard_error": 0.012}, "formation_energy_ev_per_atom": {"mean": -3.181, "standard_error": 0.007}, "r2scan_gap_ev": {"mean": 4.158, "standard_error": 0.095}, "hse06_gap_ev": {"mean": 5.312, "standard_error": 0.1}, "each_glass_density_g_per_cm3": [4.631, 4.601, 4.707, 4.758, 4.669, 4.646, 4.622, 4.745, 4.817, 4.721, 4.679, 4.668, 4.642, 4.716, 4.601, 4.58], "neighbours": {"La": {"O": {"number": 7.208, "distance_angstrom": 2.571}}, "Si": {"O": {"number": 4.009, "distance_angstrom": 1.632}}, "Ta": {"O": {"number": 5.646, "distance_angstrom": 1.993}}}, "small_cells": {"asked": 6, "relaxed": 6, "with_hse06": 6, "whose_relaxation_ended_early": 0, "with_crystalline_order": 0}, "run_times": ["a learned potential's quench at 7 K/ps in LAMMPS, 4 melts to a run, 4 runs (401 atoms): 3,290 to 3,663 s each on 4 vCPUs (AMD EPYC).", "a learned potential's quench of 6 small cells in LAMMPS (80 atoms): 187 s on 4 vCPUs (AMD EPYC).", "r²SCAN relaxation, 6 runs (80 to 83 atoms): 44 to 101 s each on 16 vCPUs (AMD EPYC).", "r²SCAN single point, 6 runs (80 to 83 atoms): 10 to 14 s each on 16 vCPUs (AMD EPYC, Intel Xeon).", "HSE06 single point, 6 runs (80 to 83 atoms): 16 to 25 s each on 16 vCPUs (AMD EPYC, Intel Xeon)."]}